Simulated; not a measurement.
{"formula": "PbFePuO5", "space_group": "C2/c", "property": "relaxed structure and formation energy", "method": {"name": "r²SCAN+U (U = 2.5 eV on Fe)", "program": "dft", "known_error": "On oxides and halides with a U in our tests, it missed measured formation enthalpies by 0.03 eV per atom and volumes by 1% on average."}, "notes": ["A learned potential took the relaxation's first steps, and DFT finished it. No distortion of lower symmetry was looked for, except any that an order of spins or orbitals brings, so the crystal may be unstable against one.", "The values with spin–orbit coupling rest on a further run, with no atom moved and the spins started along c. All the others leave it out. With Pa to Cm we haven't tested the coupling's effect on the formation energy against measurement, and it can differ much between functionals and between programs.", "The hull is built from a list of measured and predicted phases of these elements, in the same method. Most of those were relaxed by a learned potential and then loosely by DFT, which in a few left the potential's cell as it was.", "The energies of the metals with a U, and of O₂, F₂ and Cl₂, each have a shift that is fitted to measured formation enthalpies.", "The density takes Pu's mass number as 244.", "A label such as O1 counts that element's sites, in the structure's order.", "Our list of phases has no other structure of this formula, so none was compared.", "A partly filled 5f shell has several states in r²SCAN, and a calculation can end in one that is up to 0.1 eV per atom above the lowest, with another gap and another ranking of the magnetic orders.", "The moments on plutonium are the spins alone, without the orbital moment, which opposes the spin and is usually as large or larger. The real moments on plutonium, and their order, may be quite different, or they may vanish.", "Plutonium has no stable isotope, so this crystal is radioactive.", "Its gap is called direct or indirect in the zone of the magnetic cell, which is twice as large as the crystal's primitive cell and folds its bands. r²SCAN puts the filled 5f levels of plutonium too high and the empty ones too low, so the real gap may be much wider than r²SCAN's, as it was by 1.5 to 2 eV in our tests of three dioxides.", "r²SCAN+U can choose the wrong magnetic order, or give one to a crystal that really has none."], "values": {"formation_energy_eV_per_atom": -2.187, "energy_above_hull_meV_per_atom": 98, "band_gap_eV": 1.16, "gap_is_direct": true, "least_direct_gap_eV": 1.16, "density_g_per_cm3": 7.85, "volume_Å3_per_atom": 15.52, "magnetic_order": "antiferromagnetic", "kind_of_order_is_decided_in_this_method": true, "net_moment_μB_per_formula_unit": 0.0, "formation_energy_with_spin_orbit_eV_per_atom": -2.189, "band_gap_with_spin_orbit_eV": 1.16, "dimensions_of_bonding": 3, "is_polar": false, "nearest_neighbours_Å": {"Fe–O": 1.87, "Pu–O": 2.11, "Pb–O": 2.41}, "neighbours": {"Pb": "7 O at 2.41 to 2.90 Å", "Fe": "4 O (2 at 1.87 and 2 at 1.89 Å) [FeO₄ tetrahedron, angles 101 to 114°]", "Pu": "6 O (4 at 2.11 and 2 at 2.18 Å) [PuO₆ octahedron, angles 85 to 95°]", "O1": "2 Pu at 2.11 Å (136° apart) and 1 Pb at 2.41 Å", "O2": "1 Fe at 1.89 Å, 1 Pu at 2.18 Å and 2 Pb at 2.59 and 2.90 Å", "O3": "1 Fe at 1.87 Å, 1 Pu at 2.11 Å and 1 Pb at 2.68 Å"}, "shortest_distances_of_other_pairs_Å": {"Pb–Fe": 3.45, "Fe–Pu": 3.63, "Pb–Pu": 3.69, "Pu–Pu": 3.93}, "lowest_mixture_of_other_formulas": [{"formula": "PuO2", "space_group": "Fm-3m", "share_of_atoms": 0.375, "formation_energy_eV_per_atom": -3.679, "structure_is_from": "the Materials Project"}, {"formula": "Fe2O3", "space_group": "R-3c", "share_of_atoms": 0.312, "formation_energy_eV_per_atom": -1.703, "structure_is_from": "the Materials Project"}, {"formula": "Pb3O4", "space_group": "P4_2/mbc", "share_of_atoms": 0.219, "formation_energy_eV_per_atom": -1.251, "structure_is_from": "the Materials Project"}, {"formula": "PbO2", "space_group": "P4_2/mnm", "share_of_atoms": 0.094, "formation_energy_eV_per_atom": -1.063, "structure_is_from": "the Materials Project"}], "energy_above_that_mixture_meV_per_atom": 98}, "structure": {"cell": {"a": 7.14, "b": 9.701, "c": 7.85, "beta": 114.03}, "sites": [["Pb", "4e", 0, 0.3292, 0.25], ["Fe", "4e", 0, 0.6846, 0.25], ["Pu", "4a", 0, 0, 0], ["O", "4e", 0, 0.0811, 0.25], ["O", "8f", 0.1064, 0.2044, 0.6129], ["O", "8f", 0.1919, 0.4381, 0.9141]], "relaxed_in": "r²SCAN+U (U = 2.5 eV on Fe)", "before_relaxation": {"source": "a calculated one from the Alexandria database", "space_group": "C2/c", "cell": {"a": 7.255, "b": 9.767, "c": 7.955, "beta": 114.72}, "sites": [["Pb", "4e", 0, 0.3265, 0.25], ["Fe", "4e", 0, 0.6837, 0.25], ["Pu", "4a", 0, 0, 0], ["O", "4e", 0, 0.0751, 0.25], ["O", "8f", 0.1025, 0.2059, 0.6107], ["O", "8f", 0.1929, 0.4413, 0.9092]]}}, "notes_on_the_results": {"notes": ["Through its 7 O, Pb shares edges with 2 Pb, 1 Fe and 4 Pu, and corners with 4 Fe. Through its 4 O, Fe shares an edge with 1 Pb, and corners with 4 Pb and 4 Pu. Through its 6 O, Pu shares edges with 4 Pb, and corners with 4 Fe and 2 Pu (Pu–O–Pu 136°).", "The formation energy is relative to fcc Pb, Fe's fitted energy, distorted δ-Pu (not its usual form, antiferromagnetic in r²SCAN, unlike the real metal) and O₂'s fitted energy.", "Occupations of the d shells' natural orbitals, out of 1 for each spin, with U = 2.5 eV on Fe: Fe, majority 1.00, 0.99 × 3, 0.98 and minority 0.23, 0.21, 0.20, 0.13, 0.12."]}, "run_times": {"relaxation_and_ground_state": ["The learned potential PET-OMat, first guess at the structure, which DFT may not use (16 atoms): 14 s on 4 vCPUs (AMD EPYC).", "r²SCAN+U single point, 13 runs: from 27 s (16 atoms, 24 k-points, light settings) to 13 min (16 atoms, 45 k-points, spin-polarised) on 4 vCPUs (Intel Xeon), summing to 62 min.", "r²SCAN+U single point, 17 runs (spin-polarised): from 49 s (16 atoms, 24 k-points, light settings) to 9.9 min (32 atoms, 80 k-points) on 16 vCPUs (Intel Xeon), summing to 63 min.", "r²SCAN+U relaxation, 4 runs (spin-polarised): from 2.2 min (16 atoms, 45 k-points, 7 steps) to 4.7 min (32 atoms, 20 k-points, 5 steps) on 16 vCPUs (Intel Xeon), summing to 14 min.", "r²SCAN+U single point with band energies, 3 runs (32 atoms, spin-polarised): from 70 s (12 k-points, bands at 9 k-points) to 16 min (80 k-points, bands at 70 k-points) on 16 vCPUs (Intel Xeon), summing to 27 min.", "r²SCAN+U+SOC single point with band energies (32 atoms, 12 k-points, bands at 9 k-points): 24 min on 16 vCPUs (Intel Xeon).", "Together these used 38 vCPU-hours."]}}